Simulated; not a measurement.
{"formula": "RbTeF6", "space_group": "R-3m", "property": "magnetic ordering temperature, exchange couplings and magnons", "method": {"name": "r²SCAN linear response, with a classical Monte Carlo", "program": "The DFT code and UppASD 6.0.2", "known_error": "Our tests had too few crystals with such spins to give its error."}, "notes": ["These values belong to the calculated collinear order, which may well not be the real one, and another order would have others.", "The spins are turned slightly, with all the electrons free to relax, and the energy is mapped on E = −Σ J e·e over pairs of unit vectors, so a positive J favours parallel spins.", "The response is on a k-mesh of 250 points, with 92 empty bands and a smearing of 0.05 eV.", "The Curie–Weiss temperature is much rougher than an ordering temperature, and can have the wrong sign where couplings compete.", "The values leave out spin–orbit coupling.", "The remaining notes are on the crystal's structure and ground state.", "r²SCAN can choose the wrong magnetic order, or give one to a crystal that really has none."], "caution": "Some of these results are doubtful; see the notes after them.", "values": {"curie_temperature_K": null}, "structure": {"cell": {"a": 7.852, "c": 7.791}, "sites": [["Rb", "3a", 0, 0, 0], ["Te", "3b", 0, 0, 0.5], ["F", "18h", 0.1156, 0.8844, 0.6502]], "relaxed_in": "r²SCAN", "starting_structure": "a calculated one from the Alexandria database"}, "ground_state": {"method": "r²SCAN", "program": "dft", "energy_above_hull_meV_per_atom": 67, "magnetic_order": "ferromagnetic", "kind_of_order_is_decided_in_this_method": false}, "notes_on_the_results": {"notes": ["None of the figures below is given as a value, since its spins lie on molecules or small clusters, whose atoms turn together, and the model takes each atom for a spin of its own.", "In this calculation it is an insulator, with a gap of 0.21 eV. That is judged on a k-mesh, between whose points so narrow a gap may close. Its spins are Te 0.45 and F 0.09 μB, with what they induce around them.", "The chief couplings in meV, each with the first atom's number of such neighbours: Te–F +38.8 (6 at 1.96 Å); F–F +7.4 (2 at 2.72 Å), +7.7 (2 at 2.82 Å), −0.09 (2 at 2.97 Å), +0.04 (1 at 3.17 Å), 0.00 (4 at 3.65 Å), +10.2 (1 at 3.92 Å).", "All of one atom's couplings add up to: Te +224, F +78.0 meV. The model fades them out between 7 and 14 Å, and each sum is of the faded ones, though the chief couplings are given whole.", "Cooled in UppASD, the model ends in a spiral or canted state, 1.3 meV per spin below this order. That gain is 2.5% of the cooled state's energy. In that state the Te–Te pairs at 5.22 Å that are parallel in this order have a mean cosine of −0.96, and the Te–F pairs at 6.66 Å that are parallel in this order have a mean cosine of −0.96.", "In a classical Monte Carlo (UppASD) the cooled state orders at 18 K, against 462 K in mean field. That state isn't the collinear order that was calculated. Many other orders have almost the same energy, and the order in which the simulated sample began may only be frozen in, so the Monte Carlo's figure is an upper bound. The Curie–Weiss temperature is +298 K for these classical spins.", "With the same couplings, quantum spins that all had one S would have mean-field and Curie–Weiss temperatures (S + 1)/S times as large as these classical ones. But the model's moments differ in size, and if the real spins do too, no such factor holds.", "The remaining notes are on the crystal's structure and ground state.", "The crystal's relaxation began in space group C2/m with 8 atoms in the primitive cell, and ended within 0.03 Å of the higher symmetry of space group R-3m.", "The magnetic order is undecided, since a rougher run with opposed spins, which are slight within the atomic spheres, ended near or below parallel spins and wasn't followed up.", "In r²SCAN, a gap as narrow as this crystal's is often half the real one, or less.", "By the formula's charges, its Te has a partly filled s shell, so in the real crystal those ions may split into two valences, and have no moments. In our tests the lowest forms of BaBiO₃, SrBiO₃ and BiO₂ had two Bi sites and no moments."]}, "run_times": {"this_property": ["r²SCAN single point (8 atoms, 5×5×5 k-mesh, spin-polarised, light settings): 6 s on 4 vCPUs (AMD EPYC).", "r²SCAN single point with exchange couplings (8 atoms, 250 k-points, spin-polarised): 2.3 min on 16 vCPUs (AMD EPYC).", "UppASD, classical Heisenberg Monte Carlo temperature scan with the model's ground state (7 spins and 2,068 couplings per cell, supercells of some thousands of spins): 49 s on 16 vCPUs (AMD EPYC).", "Together these used 50 vCPU-minutes."]}}